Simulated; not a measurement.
{"formula": "Cs4PbBr6", "space_group": "R-3c", "property": "the optical frequencies, with the atoms that move in each", "method": {"name": "lattice dynamics at Γ, starting from the crystal as relaxed in r²SCAN", "program": "our DFT code", "run_in": "r²SCAN", "as_run": ["Our DFT code calculated the vibrations at Γ by perturbation theory in r²SCAN, for the relaxed crystal."], "in_general": "The harmonic frequencies at the zone centre of the primitive cell are calculated in the ground state's own method and magnetic order, for a metal or an insulator. They leave out the longitudinal shift, anharmonicity and the rest of the zone, so they can't show that a crystal is stable. Against 15 or more crystals' measurements, r²SCAN's and HSE06's highest frequency was typically 2 or 3% off, more if soft. Our DFT code gives the force constants, or VASP the forces on displaced atoms, from which our own scripts take them. The scripts impose the crystal's symmetry and the acoustic sum rule, and find the modes."}, "notes": ["Our DFT code calculated the vibrations at Γ by perturbation theory in r²SCAN, for the relaxed crystal."], "structure": {"cell": {"a": 13.834, "c": 17.432}, "sites": [["Cs", "6a", 0, 0, 0.25], ["Cs", "18e", 0.3759, 0, 0.25], ["Pb", "6b", 0, 0, 0], ["Br", "36f", 0.0288, 0.1922, 0.3987]], "relaxed_in": "r²SCAN", "starting_structure": "a measured one from the Crystallography Open Database"}, "values": {"lowest_optical_vibration_at_Γ_in_cm⁻¹": 20, "highest_vibration_at_Γ_without_the_longitudinal_shift_in_cm⁻¹": 122}, "notes_on_the_results": {"notes": ["Optical vibrations at Γ in cm⁻¹, each with the element that has the largest share of its kinetic energy: 20 (×2, 66% Cs), 33 (×2, 44% Br), 35 (81% Cs), 36 (41% Pb), 38 (×2, 62% Cs), 38 (56% Cs), 39 (×2, 85% Cs), 40 (82% Cs), 43 (×2, 96% Cs), 43 (59% Br), 44 (48% Cs), 46 (×2, 59% Cs), 47 (×2, 74% Cs), 49 (71% Br), 51 (55% Cs), 51 (63% Br), 53 (×2, 48% Cs), 55 (82% Br), 55 (×2, 84% Cs), 59 (×2, 84% Br), 60 (59% Cs), 61 (70% Br), 62 (×2, 88% Br), 65 (×2, 62% Br), 67 (×2, 68% Br), 69 (85% Cs), 71 (×2, 86% Br), 74 (×2, 96% Br), 78 (×2, 68% Br), 80 (×2, 76% Br), 83 (57% Br), 84 (99% Br), 84 (99% Br), 87 (×2, 46% Br), 92 (53% Cs), 95 (44% Cs), 96 (50% Pb), 100 (×2, 99% Br), 103 (×2, 57% Br), 106 (×2, 97% Br), 120 (99% Br), 122 (100% Br). In a polar crystal these are the transverse frequencies.", "Each element's frequency in cm⁻¹, if one of its atoms moved in every primitive cell, all in step, with the other atoms held, as a root mean square over sites and directions: Cs 53, Pb 70 and Br 75. The root mean square of all the frequencies at Γ, with the three acoustic ones as zero, is 67 cm⁻¹."]}, "run_times": {"this_calculation": ["Our DFT code, r²SCAN DFPT Γ-point phonons with their ground state (22 atoms, 3×3×3 k-mesh): 4.0 min on 16 vCPUs (Intel Xeon)."]}}